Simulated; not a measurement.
{"formula": "LiCeZrS4", "space_group": "Imma", "property": "band gap", "method": {"name": "HSE06, without phonons or spin–orbit coupling", "program": "dft", "known_error": "We have no test on such magnets, and in our tests on 44 magnetic insulators of 3d metals HSE06 missed the measured gap by 0.7 eV on average."}, "notes": ["The remaining notes are on the crystal's structure and ground state.", "r²SCAN leaves the 4f electron of trivalent Ce at the Fermi level, which can make an insulator a metal. A partly filled 4f shell has several states in r²SCAN, and a calculation can end in one that is up to 0.1 eV per atom above the lowest.", "r²SCAN can give a metal moments that are too large, or that the real one lacks, and can choose the wrong order."], "caution": "The crystal's structure or ground state is in some doubt; see the notes after the results.", "values": {"band_gap_eV": 1.75, "gap_type": "direct", "valence_top_at": "Γ", "conduction_bottom_at": "Γ", "least_direct_gap_eV": 1.75}, "structure": {"cell": {"a": 7.547, "b": 8.215, "c": 11.237}, "sites": [["Li", "4e", 0, 0.25, 0.62], ["Ce", "4a", 0, 0, 0], ["Zr", "4c", 0.25, 0.25, 0.25], ["S", "8h", 0, 0.0312, 0.2518], ["S", "8i", 0.2522, 0.25, 0.0218]], "relaxed_in": "r²SCAN", "starting_structure": "a calculated one from the Alexandria database"}, "ground_state": {"method": "r²SCAN", "program": "dft", "energy_above_hull_meV_per_atom": 70, "band_gap_eV": 0.0, "magnetic_order": "ferromagnetic", "kind_of_order_is_decided_in_this_method": false}, "notes_on_the_results": {"notes": ["Both edges belong to the majority spin.", "The structure was relaxed as a metal's, since r²SCAN leaves it no gap.", "The remaining notes are on the crystal's structure and ground state.", "The magnetic order is undecided, since the lowest states are too close to rank with confidence."]}, "run_times": {"this_property": ["HSE06 single point with band energies (14 atoms, 48 k-points, bands at 7 k-points, spin-polarised): 8.3 min on 16 vCPUs (Intel Xeon)."]}}